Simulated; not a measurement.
{"property": "capture of carriers at a defect's level", "host": "Hf₀.₅Zr₀.₅O₂ in hafnia's polar orthorhombic form, with Hf and Zr in alternate (001) planes", "formula": "HfZrO4", "space_group": "Pc", "defect": "Sr on a site of Hf next to Y on a site of Zr", "symbol": "Sr_Hf–Y_Zr", "level": "(0/-1)", "series": ["Capture at the levels of Sr_Hf–Y_Zr in Hf₀.₅Zr₀.₅O₂ in hafnia's polar orthorhombic form, with Hf and Zr in alternate (001) planes", "Capture at the (0/-1) level of Sr_Hf in Hf₀.₅Zr₀.₅O₂ in hafnia's polar orthorhombic form, with Hf and Zr in alternate (001) planes, alone and with a neighbouring defect", "Capture at the (0/-1) level of Y_Zr in Hf₀.₅Zr₀.₅O₂ in hafnia's polar orthorhombic form, with Hf and Zr in alternate (001) planes, alone and with a neighbouring defect"], "method": "Every value is calculated by DFT, and not measured, in our plane-wave PAW DFT code. Each is under its method's name: the screened hybrid HSE06; DD-r²SCAN, which is r²SCAN with a share of 1/ε∞ = 0.205 of unscreened exact exchange; the middle-range hybrid HISS; or plain r²SCAN, whose gap is too narrow. The cell has 144 sites, on r²SCAN's lattice, with one mean-value k-point and smooth cutoffs centred on 510 eV (HSE06 and HISS) and 540 eV (DD-r²SCAN and r²SCAN). Each charge's start came from a search of many sites, shapes and spins in r²SCAN and HSE06, on an earlier build. HSE06 relaxed those starts. To find two states that a downhill path joins, one charge's structure is then given the other charge and relaxed. Each method relaxed both states at those spins, and followed each along the line through the minima, with closed shells kept unpolarised. Lower electronic states were searched for at both minima's structures, and not at the other points. The points take a looser SCF tolerance than the default, which moved a test's energy by under 0.2 meV. Where the carrier leaves its orbital on the defect, the difference of the two curves is extended as a straight line. Levels have Kumagai and Oba's correction (Phys. Rev. B 89, 195205), and count from that method's own band edges. The ions beyond the cell are added, as a second vibration that a point charge displaces, to the relaxation energies, Huang–Rhys factors, light, barriers and cross-sections. Cross-sections follow Alkauskas, Yan and Van de Walle (Phys. Rev. B 90, 075202), on each method's anharmonic curves. All take HSE06's electron–phonon coupling with the bands within 26 meV of the edge, uncorrected for the cell's charge, and a point charge's Sommerfeld factor at HSE06's harmonic mean mass. That analysis is by our own code. There is no spin–orbit coupling, dispersion term, vibrational entropy or narrowing of the gap by vibrations.", "lab_check": {"result": "This kind missed most of the marks that were set before it was compared with measurements. Only its levels passed. The figures are HSE06's, mostly for Si, Ge and GaN, and no gate oxide or silicon nitride was checked.", "levels": "Passed in HSE06 and DD-r²SCAN, and missed in the other two. 55 of 57 were found, and missed by 0.13 eV on average (10% of the gap), and by up to 0.67. DD-r²SCAN's missed by 0.13, HISS's by 0.18 and r²SCAN's by 0.28. Differences within a host missed by 0.14 eV, which is 90% of their mean size, though those over 0.2 eV had the right sign in 93% of pairs. The only three in oxides (Ga₂O₃ and ZnO) were all about 0.4 eV too shallow (34 to 71% of their depth). HSE06's gaps of GaN and AlN are 8% too narrow, and the other hybrids' 5 to 16% too wide. Oxides' gaps may be further off.", "relaxation_energies": "Missed. 20 were too large by 0.17 eV on average (53% of the measured mean), as an offset and not a factor, and the other hybrids' were larger still. In GaN about 0.07 eV of that comes from how the measured ones are defined. Changes within a host were good to 28%, and those over 0.1 eV had the right sign in 96% of pairs. Ten phonon energies were 37% too low, largely as they leave out the ions beyond the cell.", "light": "Missed. All 16 energies were too low, by 0.45 eV on average (17%; DD-r²SCAN's missed by 12% and HISS's by 11%) and by up to 1.3 in ZnO, though changes over 0.2 eV within a host all had the right sign. Ten widths in GaN were within 11% on average, but their order was unreliable.", "cross_sections": "Missed badly. 30 of 44 got a value. The 16 that release under three times their relaxation energy were off by a median factor of 10, and by up to 10⁵. The other 14 were off by a median factor of about 6,000, and by up to 10¹⁰ or more, nearly all too low, as were all 7 at attractive centres.", "barriers": "Missed. The cross-sections' own had a value for only 11, which missed by 0.02 eV on average, or as much as their size. Of the 16 classical barriers on the curves, 8 were under 0.1 eV, and the rest were 0.12 to 2.3 eV. So a high barrier or a small cross-section here doesn't show that the real capture is slow."}, "known_error": "A random sample, of 69 levels of 25 defects, was repeated in HSE06 in a cell about twice as large, at one k-point. In gaps over 2 eV the levels moved by 0.3% of the gap on average, the relaxation energies by 1.5% of their mean and the barriers by 5% of theirs. In narrower gaps those were 1.3%, 7% and 27%, the last mostly in a few cases. Cross-sections typically moved under twofold, but at worst by over 10⁵ (in Ge). By the later, fuller set of those repeats, about one in nine distances between the minima, and one in seven Huang–Rhys factors, moved by 10% or more. Searching 26 crossings in all coordinates changed their barriers by about 20% of their mean, and lowered 5 by over 0.1 eV. In a small cell, VASP's HSE06 repeated 172 sums of the two relaxation energies to 0.3% of their mean in the wider gaps, and to 0.5% in the narrower. In one more it ended in another electronic state, and was 55% higher. A barrier that rests on an extended curve is rough. Searching 61 defects again, with three times the random moves, found a lower state at 7 of their 183 stable charges (4%).", "definitions": "Q is the mass-weighted distance along the straight line from the higher charge's minimum (x = 0) to the lower's (x = 1). A charge's relaxation energy is its energy at the other's structure above its own minimum. Its phonon energy is from the cell's curvature along Q about that minimum, and its Huang–Rhys factor counts the phonons in its relaxation. A barrier on the curves is the least classical energy at which the two states meet, with the carrier at its band's edge. Tunnelling or a crossing off the line can make a real activation energy far lower, and a repulsive centre's field adds to it. Marcus's is (released − λ)²/4λ, for the mean relaxation energy λ, where the two are within twofold. A capture is inverted if it releases more than the final charge's relaxation energy. Light's energies are vertical ones, between the level and that band's edge. They're given where they lie in the gap and both charges keep the carrier on the defect, and don't show that it glows. A width is at half height, for a Gaussian. It takes one vibration along the line for all those in the cell, and so is narrower than they would give wherever soft and stiff ones both take part. A cross-section is for direct capture by many phonons alone, into one final structure, and is the coefficient over √(3kT/m), with the density-of-states mass. It leaves out capture through excited or hydrogen-like states, other vibrations, Auger capture and light, so a real one can be far larger. The carrier is taken to be in its band, though many oxides trap holes by themselves. A host's atom between the sites, with an empty site beside it, has sometimes just swung aside by about 1 Å, with its bonds whole. A small v is a vacancy.", "notes_with_values_in_HSE06_unless_they_name_another_method": ["In this host HSE06 traps a hole with no defect, about 0.35 eV from its band's edge. So a defect binds one only by as much as its level is deeper than that.", "Some of these results are doubtful; see the notes after them."], "band_gap_eV": {"HSE06": 5.62, "DD-r²SCAN": 6.33, "HISS": 6.49, "r²SCAN": 4.47}, "level_above_valence_band_eV": {"HSE06": 0.84, "DD-r²SCAN": 1.21, "HISS": 1.33, "r²SCAN": 0.17}, "distance_between_the_minima_u½Å": {"HSE06": 2.84, "DD-r²SCAN": 2.87, "HISS": 2.87, "r²SCAN": 3.67}, "longest_move_of_an_atom_Å": {"HSE06": 0.26, "DD-r²SCAN": 0.22, "HISS": 0.19, "r²SCAN": 0.28}, "part_of_each_relaxation_energy_from_ions_beyond_the_cell_eV": 0.29, "states": [{"charge": 0, "net_spin_μB": 1, "structure_in_HSE06": "One O lies between the sites, with 1 O at 1.45 Å, 1 Hf at 2.08 Å, 1 Y at 2.23 Å and 1 Sr at 2.75 Å. One Y lies on a 7-fold site of Zr, with 8 O at 2.11 to 2.96 Å. Of the host's other atoms, these have drawn together: Hf–O from 3.28 to 2.27 Å.", "relaxation_is_a_rough_one_from_an_extended_curve_in": "HSE06, DD-r²SCAN and r²SCAN", "relaxation_energy_eV": {"HSE06": 1.16, "DD-r²SCAN": 1.27, "HISS": 1.41, "r²SCAN": 0.81}, "phonon_energy_meV": {"HSE06": 33, "DD-r²SCAN": 33, "HISS": 35, "r²SCAN": 22}, "Huang_Rhys_factor": {"HSE06": 30.0, "DD-r²SCAN": 33.0, "HISS": 36.0, "r²SCAN": 27.0}}, {"charge": -1, "net_spin_μB": 0, "structure_in_HSE06": "One Y lies on a 7-fold site of Zr, with 8 O at 2.10 to 3.05 Å. Those two atoms are 3.67 Å apart. Of the host's other atoms, these have drawn together: O–O from 2.54 to 1.45 Å and Hf–O from 3.28 to 2.32 Å.", "relaxation_energy_eV": {"HSE06": 1.48, "DD-r²SCAN": 1.47, "HISS": 1.53, "r²SCAN": 1.25}, "phonon_energy_meV": {"HSE06": 35, "DD-r²SCAN": 35, "HISS": 36, "r²SCAN": 24}, "Huang_Rhys_factor": {"HSE06": 38.0, "DD-r²SCAN": 38.0, "HISS": 38.0, "r²SCAN": 43.0}}], "electron_capture": {"reaction": "Sr_Hf–Y_Zr(0) + e⁻ → Sr_Hf–Y_Zr(-1)", "centre": "neutral", "energy_released_eV": {"HSE06": 4.78, "DD-r²SCAN": 5.12, "HISS": 5.17, "r²SCAN": 4.3}, "Marcus's_barrier_eV": {"HSE06": 2.26, "DD-r²SCAN": "over 2.5", "HISS": 2.33, "r²SCAN": "over 2.5"}, "emitted_light_eV": {"HSE06": 3.3, "DD-r²SCAN": 3.65, "HISS": 3.64, "r²SCAN": 3.05}, "its_width_at_0_K_eV": {"HSE06": 0.63, "DD-r²SCAN": 0.61, "HISS": 0.61, "r²SCAN": 0.54}, "doubts_on_the_cross_section": "In HSE06 the capture releases over three times its relaxation energy, where one vibration gives far too little, and other routes usually take over.", "direct_multiphonon_cross_section_at_300_K_cm²": {"HSE06": "under 1e-24", "DD-r²SCAN": "under 1e-24", "HISS": "under 1e-24"}, "in_HSE06": {"coupling_eV_per_u½Å": 0.0088, "coupling_taken_at": "Sr_Hf–Y_Zr(0)", "Sommerfeld_factor_at_300_K": 1.0}}, "hole_capture": {"reaction": "Sr_Hf–Y_Zr(-1) + h⁺ → Sr_Hf–Y_Zr(0)", "centre": "attractive", "energy_released_eV": {"HSE06": 0.84, "DD-r²SCAN": 1.21, "HISS": 1.33, "r²SCAN": 0.17}, "barrier_rests_on_an_extended_curve_in": "HSE06, DD-r²SCAN and r²SCAN", "barrier_on_the_curves_eV": {"HSE06": 0.03, "DD-r²SCAN": 0.0, "HISS": 0.0}, "Marcus's_barrier_eV": {"HSE06": 0.04, "DD-r²SCAN": 0.0, "HISS": 0.0, "r²SCAN": 0.18}, "absorbed_light_that_frees_the_carrier_eV": {"HSE06": 2.32, "DD-r²SCAN": 2.68, "HISS": 2.86, "r²SCAN": 1.42}, "doubts_on_the_cross_section": "A value over 1.7e-14 cm² passes what s-wave scattering allows at 300 K, so it only shows that the capture is very fast.", "direct_multiphonon_cross_section_at_300_K_cm²": {"HSE06": 8.3e-14, "DD-r²SCAN": 2.1e-13, "HISS": 2e-13}, "its_range_among_the_hybrids_in_decades": 0.4, "in_HSE06": {"coupling_eV_per_u½Å": 0.031, "coupling_taken_at": "Sr_Hf–Y_Zr(0)", "Sommerfeld_factor_at_300_K": 9.0, "coefficient_at_300_K_cm³_per_s": 6.1e-07, "cross_section_cm²": {"150 K": 1.5e-13, "450 K": 5.7e-14}, "its_activation_energy_near_300_K_eV": -0.02}}, "agreement_between_methods": {"the_level_lies": {"in the gap's lower half": "HSE06, DD-r²SCAN, HISS and r²SCAN"}, "the_lower_barrier_on_the_curves_is": {"the hole's": "HSE06, DD-r²SCAN, HISS and r²SCAN"}, "the_electron's_capture_is": {"inverted": "HSE06, DD-r²SCAN, HISS and r²SCAN"}, "the_hole's_capture_is": {"not inverted": "HSE06, DD-r²SCAN, HISS and r²SCAN"}, "range_of_λ_among_the_hybrids_as_percent_of_its_mean": 10}, "atoms_in_HSE06": {"orbital_that_takes_the_carrier": "By Löwdin's projections at x = 0.5 and one k-point, which can make like atoms differ, it has 54% on O11 (mostly p) and 24% on O12 (mostly p), and 6% on the half of the atoms that is furthest from the defect.", "bonds_and_near_distances_that_change_most_Å_from_0_to_-1": ["O11–O12 2.29 → 2.66", "Zr3–O12 2.278 → 2.128", "O11–Zr1 2.109 → 1.969", "Zr2–O11 2.135 → 2.040", "O14–Zr1 2.137 → 2.226", "O9–Y1 2.962 → 3.051", "Zr2–O13 2.225 → 2.306"], "columns": "atom | place at x = 0, in Å from the defect's middle | move to x = 1, in Å | moments at x = 0 and 1, in μB | Bader charges likewise", "nearest_atoms": ["O1 | -0.66 0.81 0.29 | 0.01 -0.04 0.00 | 0.00 0.00 | -0.76 -0.76", "Y1 | 0.46 0.90 -1.64 | -0.02 0.01 -0.01 | 0.00 0.00 | 2.26 2.25", "Sr1 | 0.46 -1.59 1.01 | 0.01 0.01 0.04 | 0.01 0.00 | 1.62 1.61", "O2 | -0.83 2.20 -0.10 | -0.01 -0.04 0.00 | 0.00 0.00 | -0.76 -0.77", "Hf1 | -2.42 0.69 1.39 | 0.00 0.01 0.00 | 0.00 0.00 | 2.75 2.74", "O3 | 1.20 -0.96 -2.29 | 0.00 0.01 0.01 | 0.00 0.00 | -1.38 -1.38", "O4 | 1.99 1.98 -2.84 | -0.01 0.00 -0.01 | 0.00 0.00 | -1.40 -1.40", "O5 | -0.81 2.34 -2.78 | -0.01 0.01 -0.01 | 0.00 0.00 | -1.41 -1.41", "O6 | 1.75 2.01 -0.18 | 0.00 -0.02 0.00 | 0.00 0.00 | -1.39 -1.40", "O7 | -1.48 -0.19 -2.28 | -0.01 0.01 -0.01 | 0.00 0.00 | -1.37 -1.37", "O8 | -0.87 -2.90 2.41 | -0.02 0.00 -0.01 | 0.00 0.00 | -1.37 -1.37", "O9 | 2.38 -0.58 0.07 | 0.04 -0.03 0.05 | 0.00 0.00 | -1.38 -1.38", "O10 | -1.08 -2.92 -0.32 | 0.01 0.01 0.00 | 0.00 0.00 | -1.38 -1.38", "O11 | 1.41 -0.58 3.04 | -0.17 -0.13 0.13 | 0.64 0.00 | -0.95 -1.34", "Zr1 | 0.24 1.06 3.65 | 0.05 -0.12 0.01 | 0.01 0.00 | 2.73 2.71", "Zr2 | 2.96 -1.91 3.65 | -0.06 0.11 -0.04 | -0.01 0.00 | 2.72 2.73", "O12 | 3.65 -0.15 2.82 | 0.15 0.03 0.00 | 0.26 0.00 | -1.23 -1.38", "O13 | 4.51 -2.79 2.32 | 0.00 0.00 -0.02 | 0.00 0.00 | -1.38 -1.39", "O14 | -0.97 2.29 4.92 | 0.00 -0.01 0.00 | 0.00 0.00 | -1.39 -1.39", "Zr3 | 5.53 0.89 3.58 | 0.00 -0.02 -0.02 | 0.01 0.00 | 2.73 2.73"]}, "curves_in_HSE06": {"columns": "x | Q in u½Å | the cell's energy in eV above its own minimum, of Sr_Hf–Y_Zr(0) | of Sr_Hf–Y_Zr(-1). Brackets mark a point that the curve leaves out, as one charge's electrons are changing their state there or before it, and a dash one that wasn't obtained.", "points": ["-1.47 | -4.18 | 2.621 | (7.651)", "-1.10 | -3.13 | 1.416 | 5.523", "-0.74 | -2.10 | 0.613 | 3.728", "-0.38 | -1.07 | 0.154 | 2.302", "0.00 | 0.00 | 0.000 | 1.194", "0.25 | 0.71 | 0.063 | 0.665", "0.50 | 1.42 | 0.242 | 0.293", "0.75 | 2.13 | 0.509 | 0.072", "1.00 | 2.84 | (0.763) | 0.000", "1.35 | 3.82 | (0.893) | 0.136", "1.73 | 4.90 | – | 0.595", "2.12 | 6.02 | – | 1.397", "2.54 | 7.20 | – | 2.599"]}, "host_crystal": {"primitive_cell_Å": ["0.0000 5.0511 0.0000", "-0.0077 0.0000 5.0781", "5.2654 0.0000 -0.0080"], "supercell_matrix": [[-2, 1, -1], [1, -2, -1], [-1, -2, 1]], "nearest_image_Å": 12.5, "means_over_directions_in_r²SCAN": {"optical_permittivity": 4.88, "static_permittivity": 23.6, "mean_longitudinal_optical_phonon_meV": 83}, "masses_of_one_band_and_valley_in_HSE06": {"electron": {"density_of_states": 1.8, "harmonic_mean": 1.8}, "hole": {"density_of_states": 2.5, "harmonic_mean": 1.7}}}, "notes_on_the_results": {"notes_with_values_in_HSE06_unless_they_name_another_method": ["In r²SCAN an atom ended over 0.25 Å from its start, so the values are for another structure than HSE06's."]}, "run_times": ["HSE06 relaxation and search for lower electronic states in our DFT code, 3 runs (144 atoms): 30 to 35 s each on one H100.", "HSE06 in our DFT code: both charges' relaxations, the points of both curves, and the searches for lower electronic states (144 atoms): 232 s on one H100.", "HSE06 relaxation of the perfect supercell, and band edges in the primitive cell, in our DFT code (144 atoms): 24 s on one H200.", "HSE06 electron–phonon couplings with the band edges in our DFT code (144 atoms): 139 s on one H100.", "DD-r²SCAN in our DFT code: both charges' relaxations, the points of both curves, and the searches for lower electronic states (144 atoms): 320 s on one H100.", "DD-r²SCAN relaxation of the perfect supercell, and band edges in the primitive cell, in our DFT code (144 atoms): 24 s on one H200.", "HISS in our DFT code: both charges' relaxations, the points of both curves, and the searches for lower electronic states (144 atoms): 284 s on one H100.", "HISS relaxation of the perfect supercell, and band edges in the primitive cell, in our DFT code (144 atoms): 34 s on one H200.", "r²SCAN in our DFT code: both charges' relaxations, the points of both curves, and the searches for lower electronic states (144 atoms): 998 s on 32 vCPUs (Intel Xeon 6975P-C).", "r²SCAN relaxation of the perfect supercell, and band edges in the primitive cell, in our DFT code (144 atoms): 17 s on 32 vCPUs (AMD EPYC)."]}